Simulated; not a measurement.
{"formula": "Mg3RhAu2In3", "space_group": "P-62m", "property": "Bader charges", "method": {"name": "r²SCAN, with Bader's analysis of the density", "program": "our DFT code", "known_error": "In our tests on over 100 crystals, our DFT code's and VASP's mean charges of an element differed by 0.01 e in the median, and by about 0.3 e at most, in perchlorates, where our DFT code's match a calculation with all the electrons."}, "notes": ["A Bader charge is not an oxidation state: in a salt it's usually smaller, and in an alloy it also counts how the atoms share the space.", "Our own script averages the atoms' charges, and gives any maximum of the density on a bond between two like atoms of a non-metal or metalloid to those atoms.", "Electrons between the atoms, as in an electride, count as an atom's unless the density has a maximum there.", "The values leave out spin–orbit coupling."], "structure": {"cell": {"a": 7.69, "c": 3.395}, "sites": [["Mg", "3f", 0.3836, 0, 0], ["Rh", "1a", 0, 0, 0], ["Au", "2d", "1/3", "2/3", 0.5], ["In", "3g", 0.7264, 0, 0.5]], "relaxed_in": "r²SCAN", "starting_structure": "a calculated one from the Alexandria database"}, "values": {"mean_charges_e": {"Mg": 1.59, "Rh": -1.43, "Au": -1.74, "In": 0.05}, "mean_basin_volumes_Å3": {"Mg": 6.5, "Rh": 24.1, "Au": 31.6, "In": 22.4}}, "ground_state": {"method": "r²SCAN", "program": "our DFT code", "energy_above_hull_meV_per_atom": 10, "magnetic_order": "none"}, "run_times": {"this_property": ["Our DFT code, r²SCAN single point with Bader charges (9 atoms, 735 k-points): 35 s on 4 vCPUs (AMD EPYC)."]}}